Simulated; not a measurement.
{"formula": "NaBaFeAmO6", "space_group": "F-43m", "property": "magnetic ordering temperature, exchange couplings and magnons", "method": {"name": "r²SCAN+U (U = 2.5 eV on Fe) fit to collinear orders' energies, with a classical Monte Carlo", "program": "The DFT code and UppASD 6.0.2", "known_error": "On oxides and fluorides with a U it was mostly too low, and came within a quarter of the measured ordering temperature for 7 of 9 in our first test but only 1 of 11 in a second, where it gave 0.1 to 2 times the measured one, and it was far too high for a ferromagnetic iodide."}, "notes": ["The couplings are from the energies of collinear orders, with the relaxed crystal held. 12 runs were made, in cells of up to 20 atoms. The k-meshes have 64 to 125 points. The order's distortion, which is averaged out of the structure, is left out of these runs too. It lowers the calculated order, so the model can understate that order's stability and its ordering temperature.", "The Curie–Weiss temperature is much rougher than an ordering temperature, and can have the wrong sign where couplings compete.", "With a U the couplings and magnons may still be too strong. Classical spins order too low, which can hide that in the temperature.", "The remaining notes are on the crystal's structure and ground state.", "Nearly all the compounds of Am from which the hull is built are copies of like elements' compounds, so a missing competing phase is likelier than usual.", "A partly filled 5f shell has several states in r²SCAN, and a calculation can end in one that is up to 0.1 eV per atom above the lowest, with another gap and another ranking of the magnetic orders. In our tests against measurement, r²SCAN bound trivalent americium too weakly, by about 0.8 eV for each Am atom, and tetravalent by 0.4. So it can make americium divalent where it really isn't.", "The ground state's moments on americium are the spins alone, without the orbital moments that spin–orbit coupling brings. In trivalent americium, the usual kind, the orbital moment cancels the spin, so americium may really have no moment.", "r²SCAN puts the filled 5f levels of americium too high and the empty ones too low, so the real gap may be much wider than r²SCAN's, as it was by 1.5 to 2 eV in our tests of three dioxides.", "r²SCAN+U can choose the wrong magnetic order, or give one to a crystal that really has none."], "caution": "Some of these results are doubtful; see the notes after them.", "structure": {"cell": {"a": 8.146}, "sites": [["Na", "4a", 0, 0, 0], ["Ba", "4b", 0.5, 0.5, 0.5], ["Fe", "4c", 0.25, 0.25, 0.25], ["Am", "4d", 0.75, 0.75, 0.75], ["O", "24g", 0.0049, 0.25, 0.25]], "relaxed_in": "r²SCAN+U (U = 2.5 eV on Fe)", "starting_structure": "a guess, made by putting other elements into another crystal's structure, with its cell estimated from like compounds, by learned potentials and a fit to DFT's volumes"}, "values": {"curie_temperature_K": null}, "ground_state": {"method": "r²SCAN+U", "program": "dft", "energy_above_hull_meV_per_atom": 64, "magnetic_order": "ferromagnetic"}, "notes_on_the_results": {"notes": ["Because of the f moments of Am, none of the figures below is given as a value.", "They are fitted to E = −Σ J e·e over pairs of unit vectors, so a positive J favours parallel spins. There are 7 couplings, out to 8.1 Å, which take in those of longer bonds. Of the couplings, 6 are too small to tell from none, and taken as none. The fit misses the energies by 15 meV per spin, where those energies span 270 meV per spin. So large a misfit could hide weak couplings that matter, so the results are rough. The spins are Fe 5.0 and Am 3.0 μB, by the orders' net moments. Spin–orbit coupling is left out, and the functional describes the f moments of Am badly, so what follows may be far from the truth.", "The chief couplings in meV, each with the first atom's number of such neighbours: Fe–Am +44.0 (6 at 4.07 Å).", "All of one atom's couplings add up to: Fe +264, Am +264 meV.", "In the model this order is stable against every small turn, so no spiral, canting or other order lies lower.", "In a classical Monte Carlo (UppASD) it orders at 743 K, against 1020 K in mean field. The Curie–Weiss temperature is +903 K for these classical spins.", "Magnons, by UppASD's linear spin-wave theory without anisotropy: their band is 282 meV wide, and the stiffness D of ħω = Dq² is 365 meV Å². That is an exchange stiffness A of 8.7 pJ/m.", "With the same couplings, quantum spins that all had one S would have mean-field and Curie–Weiss temperatures (S + 1)/S times as large as these classical ones. But the model's moments differ in size, and if the real spins do too, no such factor holds.", "The remaining notes are on the crystal's structure and ground state.", "A distortion to a lower symmetry strains the crystal by up to 0.4% and shifts atoms by up to 0.07 Å, which is averaged out in the structure that is given."]}, "run_times": {"this_property": ["r²SCAN+U single point, 8 runs (spin-polarised): from 45 s (10 atoms, 5×5×5 k-mesh) to 6.5 min (20 atoms, 64 k-points) on 4 vCPUs (Intel Xeon), summing to 29 min.", "r²SCAN+U single point, 4 runs (20 atoms, 64 k-points, spin-polarised): 82 s to 4.8 min each on 16 vCPUs, summing to 11 min.", "UppASD, classical Heisenberg Monte Carlo temperature scan with the model's ground state and spin waves (2 spins and 6 couplings per cell, supercells of some thousands of spins): 16 s on 16 vCPUs (Intel Xeon).", "Together these used 5.0 vCPU-hours."]}}